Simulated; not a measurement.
{"formula": "Sr5YSe6", "space_group": "C2/m", "property": "Bader charges", "method": {"name": "r²SCAN+rVV10, with Bader's analysis of the density", "program": "our DFT code", "known_error": "In our tests on over 100 crystals, our DFT code's and VASP's mean charges of an element differed by 0.01 e in the median, and by about 0.3 e at most, in perchlorates, where our DFT code's match a calculation with all the electrons."}, "notes": ["A Bader charge is not an oxidation state: in a salt it's usually smaller, and in an alloy it also counts how the atoms share the space.", "Our own script averages the atoms' charges, and gives any maximum of the density on a bond between two like atoms of a non-metal or metalloid to those atoms.", "Electrons between the atoms, as in an electride, count as an atom's unless the density has a maximum there."], "structure": {"cell": {"a": 7.519, "b": 13.007, "c": 7.511, "beta": 109.51}, "sites": [["Sr", "2a", 0, 0, 0], ["Sr", "4g", 0, 0.3302, 0], ["Sr", "4h", 0, 0.166, 0.5], ["Y", "2d", 0, 0.5, 0.5], ["Se", "4i", 0.2624, 0, 0.7423], ["Se", "8j", 0.2399, 0.3403, 0.7409]], "relaxed_in": "r²SCAN+rVV10", "starting_structure": "a calculated one from the Alexandria database"}, "values": {"mean_charges_e": {"Sr": 1.46, "Y": 1.89, "Se": -1.53}, "mean_basin_volumes_Å3": {"Sr": 19.3, "Y": 16.5, "Se": 38.9}}, "ground_state": {"method": "r²SCAN+rVV10", "program": "our DFT code", "energy_above_hull_meV_per_atom": 24, "magnetic_order": "none"}, "notes_on_the_results": {"notes": ["The remaining notes are on the crystal's structure and ground state.", "The ground state's Fermi level lies about 0.7 eV above a gap of about 2.3 eV, with 1 electron between them for every 12 atoms."]}, "run_times": {"this_property": ["Our DFT code, r²SCAN+rVV10 single point with Bader charges (12 atoms, 294 k-points): 23 s on 16 vCPUs (AMD EPYC)."]}}